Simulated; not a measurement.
{"formula": "Li2CaPaS4", "space_group": "I-4m2", "property": "electric field gradients and quadrupole couplings", "method": {"name": "r²SCAN", "program": "dft", "known_error": "In our tests on 74 crystals, none a known magnet or with a U, 83 quadrupole couplings lay typically 10% from the measured ones, but small ones can be far off, and in four salts with nearly degenerate d orbitals Fe's Mössbauer splittings were mostly 1.6 to 3 times too large."}, "notes": ["The gradients are for atoms at rest. Vzz is the tensor's principal value of largest size. A coupling is the size of eQVzz/h, for the isotope's tabulated quadrupole moment Q (Stone, IAEA, INDC(NDS)-0833, 2021). A site's number counts its element's sites in the structure's order.", "Spin–orbit coupling is left out, which can move the gradients at and beside Pa. In our tests it moved some heavy elements' by next to nothing, and Bi's in Bi₂Se₃ by over half.", "The gradients are those of the magnetic state, whose order, uneven filling of the orbitals or slight distortion can give a site a gradient or an asymmetry that the structure's symmetry forbids. Where it makes a site's atoms differ, the largest is given. An NQR line leaves out the hyperfine field of that order, which would split it.", "The remaining notes are on the crystal's structure and ground state.", "Few compounds of Pa have been made, so a missing competing phase is likelier than usual.", "A partly filled 5f shell has several states in r²SCAN, and a calculation can end in one that is up to 0.1 eV per atom above the lowest, with another gap and another ranking of the magnetic orders.", "r²SCAN puts the filled 5f levels of protactinium too high and the empty ones too low, so the real gap may be much wider than r²SCAN's.", "With spin–orbit coupling a gap in r²SCAN is usually too narrow, so it needn't be nearer the real one than the gap without.", "r²SCAN can choose the wrong magnetic order, or give one to a crystal that really has none."], "caution": "Some of these results are doubtful; see the notes after them.", "values": {"sites": {"Li1": {"Vzz_1e21_V_per_m2": 0.031, "asymmetry": 0.0, "Vzz_axis": "along c (towards a neighbouring S)", "isotope": "7Li", "quadrupole_coupling_size_MHz": 0.03, "highest_NQR_line_MHz": 0.015}, "Li2": {"Vzz_1e21_V_per_m2": 0.02, "asymmetry": 0.0, "Vzz_axis": "along c (towards a neighbouring S)", "isotope": "7Li", "quadrupole_coupling_size_MHz": 0.019, "highest_NQR_line_MHz": 0.01}, "Ca": {"Vzz_1e21_V_per_m2": 0.66, "asymmetry": 0.0, "isotope": "43Ca", "quadrupole_coupling_size_MHz": 0.65, "highest_NQR_line_MHz": 0.139}, "Pa": {"Vzz_1e21_V_per_m2": null}, "S1": {"Vzz_1e21_V_per_m2": 1.82, "asymmetry": 0.31, "isotope": "33S", "quadrupole_coupling_size_MHz": 3.05, "highest_NQR_line_MHz": 1.55}, "S2": {"Vzz_1e21_V_per_m2": 0.93, "asymmetry": 0.83, "isotope": "33S", "quadrupole_coupling_size_MHz": 1.57, "highest_NQR_line_MHz": 0.869}}}, "structure": {"cell": {"a": 5.533, "c": 11.175}, "sites": [["Li", "2a", 0, 0, 0], ["Li", "2c", 0, 0.5, 0.25], ["Ca", "2b", 0, 0, 0.5], ["Pa", "2d", 0, 0.5, 0.75], ["S", "4e", 0, 0, 0.2478], ["S", "4f", 0, 0.5, 0.5101]], "relaxed_in": "r²SCAN", "starting_structure": "a calculated one from the Alexandria database"}, "ground_state": {"method": "r²SCAN", "program": "dft", "energy_above_hull_meV_per_atom": 25, "magnetic_order": "ferromagnetic", "kind_of_order_is_decided_in_this_method": false}, "notes_on_the_results": {"notes": ["In 10²¹ V/m², Vzz comes out as −23.5 (asymmetry 0.00) at Pa. That isn't given as a value, since the f shell may be partly filled, and this calculation can't be relied on for which of its orbitals are filled.", "Where the asymmetry is near 1, Vzz's sign and axis say little.", "The remaining notes are on the crystal's structure and ground state.", "The ground state's moments on protactinium are the spins alone, without the orbital moments that spin–orbit coupling brings. The real moments on protactinium, and their order, may be quite different, or they may vanish.", "The magnetic order is undecided, since the states that were compared may fill their orbitals differently.", "The gap depends on the magnetic order: on the k-points of the final runs in r²SCAN, an order with opposed spins at +6.0 meV per Pa has a gap about 0.3 eV wider than the given order's."]}, "run_times": {"this_property": ["r²SCAN single point with electric field gradients (8 atoms, 245 k-points, spin-polarised): 28 s on 4 vCPUs (AMD EPYC)."]}}